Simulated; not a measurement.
{"material": "amorphous Si₇₄B₂₆ oxide", "family": "silicate glasses and oxynitrides", "design": {"base": "Si", "second": "B", "second_percent": 26, "third": null, "third_percent": 0, "fourth": null, "fourth_percent": 0, "nitrogen": 0}, "nominal_atomic_percent": {"B": 9.06, "O": 65.16, "Si": 25.78}, "method": "One cell of this glass, which learned potentials quenched from the melt and DFT then relaxed. One cell's values scatter about the glass's. Springs kept the hot anions from pairing. So fast a quench leaves more disorder than a real glass has, and the composition may really crystallise or unmix. VASP then calculated the cells in r²SCAN+rVV10 at one k-point, without spin. A cell counts as relaxed if no force is over 0.15 eV/Å. A learned potential proposes how the ions follow a strain or a field, and directions in which it slides are pinned. That can leave one cell's modulus a fifth too high. The moduli are Voigt's averages, an upper bound. Neighbours are counted within 1.32 times the cation's usual distance to its three nearest anions, and their means are over the cations. The mean bond length averages each kind of bond's median. The formation energy is from the elements' crystals and molecules, whose runs had their own cutoff and k-meshes, with no correction. The electrons' responses are plain r²SCAN's. The spectrum is of independent electrons on a finer mesh, with the empty bands raised by HSE06's shift. Tauc's line is fitted where α is 30,000 to 200,000 per cm, and no gap is given where it ends well below the cells' lowest transitions. The index is at 633 nm, from ε∞ in a finite field, with that spectrum's dispersion.", "check_against_measurements": {"summary": "Against measurements on dense films and bulk glasses of oxides and oxynitrides, this method's mean error, and its root-mean-square error in a change, were: density 1% low and 5% (45 cases); Young's modulus 18% low and 21% (29 cases); index 1% high and 3% (34 cases); dielectric constant κ 3% low and 37% (76 cases); Tauc gap 13% low and 23% (31 cases, and 1 with no value). Over amorphous materials of all sorts, they were 1% high and 2% for 50 bond lengths, and 1% high and 13% for 53 coordination numbers. No formation energy or thermal conductivity was compared.", "properties": {"density": {"bar": "met", "least_change_taken_as_resolved": "12%"}, "Young's modulus": {"bar": "missed, with an error in a change of 21% (23% among films), against a bar of 11% and 64% for predicting no change", "least_change_taken_as_resolved": "26%"}, "refractive index": {"bar": "missed, with an error in a change of 4.1% among films, against a bar of 3.5% and 19% for predicting no change", "least_change_taken_as_resolved": "7%"}, "dielectric constant κ": {"bar": "missed, with an error in a change of 37% (45% among films), against a bar of 15% and 90% for predicting no change", "least_change_taken_as_resolved": "57%"}, "Tauc gap": {"bar": "missed, with an error in a change of 23%, against a bar of 9% and 39% for predicting no change", "least_change_taken_as_resolved": "26%"}, "mean bond length": {"bar": "missed, with an error in a change of 2.7% among films, against a bar of 2% and 22% for predicting no change", "least_change_taken_as_resolved": "4%"}, "mean coordination number": {"bar": "missed, with an error in a change of 13% (15% among films), against a bar of 10% and 69% for predicting no change", "least_change_taken_as_resolved": "17%"}}}, "atoms_in_the_cell": {"B": 8, "O": 64, "Si": 26}, "density_g_per_cm3": 2.079, "youngs_modulus_gpa": 50.037, "mean_coordination": 3.765, "mean_bond_length_angstrom": 1.576, "formation_energy_ev_per_atom": -2.853, "bulk_modulus_gpa": 24.708, "shear_modulus_gpa": 21.522, "failures": [], "structure_from_the_learned_potential": {"cubic_cell_side_angstrom": 11.398, "positions_angstrom": {"B": [[10.675, 3.994, 5.744], [5.284, 1.24, 1.704], [3.61, 3.808, 6.697], [9.894, 10.715, 9.156], [0.103, 9.108, 2.076], [6.7, 9.433, 5.52], [1.637, 0.924, 3.256], [4.073, 1.485, 6.023]], "O": [[7.748, 2.534, 10.428], [10.562, 9.883, 10.004], [9.745, 7.567, 4.106], [7.156, 6.394, 7.237], [0.416, 0.459, 11.121], [5.153, 0.831, 5.538], [4.703, 6.088, 1.293], [0.591, 7.591, 5.353], [0.002, 3.794, 6.901], [10.234, 10.766, 5.38], [7.362, 8.251, 5.332], [3.373, 3.984, 1.608], [9.978, 10.418, 7.837], [3.489, 9.754, 7.565], [5.828, 3.843, 0.474], [9.505, 7.028, 6.495], [5.701, 0.967, 2.979], [11.224, 1.183, 7.092], [0.697, 0.689, 4.204], [9.254, 0.448, 9.636], [9.499, 10.664, 0.824], [3.975, 1.506, 1.368], [4.866, 5.715, 4.01], [3.455, 3.568, 8.038], [5.214, 2.573, 9.748], [5.573, 4.961, 8.609], [7.727, 9.249, 10.816], [7.959, 5.673, 4.791], [6.878, 5.358, 2.462], [1.115, 10.377, 6.723], [3.454, 5.064, 6.212], [5.924, 7.813, 2.78], [9.669, 1.027, 3.403], [0.545, 9.606, 0.886], [7.566, 1.593, 4.799], [3.991, 2.836, 5.833], [10.96, 9.982, 3.013], [6.802, 10.452, 4.593], [3.788, 4.7, 10.492], [0.739, 2.415, 9.191], [4.844, 7.463, 7.801], [10.764, 5.201, 5.094], [5.93, 9.626, 6.626], [8.478, 3.468, 3.217], [11.309, 7.741, 2.129], [1.863, 2.189, 2.83], [6.99, 10.04, 1.79], [4.393, 9.845, 2.563], [6.498, 7.152, 9.776], [10.319, 2.504, 11.032], [9.615, 2.771, 8.532], [6.18, 1.275, 0.657], [9.416, 5.748, 2.409], [5.341, 8.693, 0.318], [1.689, 2.596, 0.24], [8.811, 8.213, 1.614], [3.307, 7.533, 5.322], [3.049, 0.826, 6.638], [2.189, 5.98, 3.93], [9.89, 2.948, 5.296], [5.569, 9.536, 9.217], [3.184, 10.269, 4.973], [2.307, 11.271, 2.699], [2.058, 8.689, 3.292]], "Si": [[2.693, 10.64, 6.48], [9.187, 2.057, 9.929], [10.945, 10.54, 0.035], [6.017, 6.484, 8.365], [1.912, 7.527, 4.43], [6.251, 2.525, 11.015], [4.425, 4.67, 0.59], [11.114, 2.552, 7.916], [7.965, 6.865, 5.933], [2.72, 2.526, 1.494], [0.466, 2.034, 10.757], [8.916, 2.256, 4.186], [10.567, 6.818, 5.294], [10.703, 11.283, 3.933], [9.796, 7.31, 2.517], [4.48, 3.94, 9.222], [5.575, 6.252, 2.651], [6.275, 8.653, 10.38], [3.549, 5.954, 4.886], [5.647, 9.113, 1.862], [4.938, 9.089, 7.779], [6.321, 0.613, 4.446], [8.218, 5.057, 3.284], [3.025, 10.008, 3.394], [11.021, 11.023, 6.766], [8.287, 9.584, 0.913]]}}, "structure_relaxed_by_dft": {"cubic_cell_side_angstrom": 11.371, "positions_angstrom": {"B": [[10.664, 3.975, 5.715], [5.269, 1.247, 1.715], [3.588, 3.803, 6.674], [9.863, 10.686, 9.148], [0.136, 9.07, 2.082], [6.681, 9.396, 5.503], [1.618, 0.941, 3.261], [4.049, 1.473, 6.012]], "O": [[7.721, 2.539, 10.392], [10.553, 9.854, 9.985], [9.718, 7.547, 4.083], [7.134, 6.366, 7.218], [0.43, 0.464, 11.103], [5.138, 0.82, 5.547], [4.692, 6.103, 1.282], [0.594, 7.583, 5.315], [0.018, 3.775, 6.873], [10.182, 10.738, 5.366], [7.343, 8.215, 5.308], [3.37, 4.001, 1.635], [9.931, 10.393, 7.824], [3.471, 9.72, 7.546], [5.805, 3.845, 0.469], [9.487, 7.012, 6.476], [5.681, 0.975, 2.991], [11.211, 1.167, 7.079], [0.675, 0.69, 4.203], [9.225, 0.442, 9.637], [9.504, 10.64, 0.836], [3.963, 1.524, 1.38], [4.87, 5.696, 3.994], [3.434, 3.563, 8.016], [5.176, 2.556, 9.733], [5.559, 4.94, 8.606], [7.72, 9.251, 10.785], [7.944, 5.641, 4.775], [6.878, 5.373, 2.427], [1.09, 10.323, 6.694], [3.443, 5.062, 6.189], [5.909, 7.817, 2.796], [9.633, 1.009, 3.372], [0.573, 9.579, 0.895], [7.554, 1.577, 4.811], [3.955, 2.824, 5.809], [10.952, 9.937, 3.019], [6.774, 10.415, 4.575], [3.756, 4.691, 10.472], [0.748, 2.412, 9.174], [4.824, 7.435, 7.796], [10.749, 5.189, 5.072], [5.917, 9.587, 6.615], [8.43, 3.442, 3.2], [11.301, 7.699, 2.123], [1.855, 2.212, 2.852], [6.999, 10.031, 1.802], [4.388, 9.851, 2.551], [6.492, 7.139, 9.762], [10.295, 2.503, 11.013], [9.599, 2.756, 8.506], [6.168, 1.277, 0.665], [9.414, 5.712, 2.397], [5.344, 8.687, 0.329], [1.685, 2.605, 0.26], [8.8, 8.183, 1.593], [3.312, 7.527, 5.276], [3.02, 0.815, 6.628], [2.186, 5.962, 3.895], [9.877, 2.934, 5.262], [5.553, 9.522, 9.198], [3.16, 10.245, 4.954], [2.288, 11.265, 2.692], [2.052, 8.676, 3.248]], "Si": [[2.667, 10.602, 6.464], [9.162, 2.055, 9.909], [10.947, 10.512, 0.041], [6.004, 6.461, 8.355], [1.912, 7.513, 4.389], [6.229, 2.522, 10.988], [4.404, 4.679, 0.593], [11.1, 2.54, 7.896], [7.946, 6.837, 5.915], [2.712, 2.545, 1.513], [0.472, 2.039, 10.741], [8.891, 2.237, 4.168], [10.546, 6.801, 5.272], [10.664, 11.242, 3.919], [9.783, 7.278, 2.495], [4.451, 3.928, 9.206], [5.57, 6.255, 2.638], [6.269, 8.645, 10.358], [3.544, 5.939, 4.857], [5.65, 9.114, 1.87], [4.921, 9.063, 7.765], [6.302, 0.606, 4.451], [8.202, 5.035, 3.262], [3.014, 10.0, 3.372], [10.975, 10.985, 6.75], [8.285, 9.569, 0.912]]}}, "run_times": ["melt and quench on the learned potential PET-MAD-S 1.6 (with VASP's single points, to correct its pressure) (103 atoms): 7,369 s on 4 vCPUs (AMD EPYC).", "r²SCAN+rVV10 relaxation in VASP, 6 runs (98 to 103 atoms): 194 to 592 s each on 16 vCPUs (AMD EPYC, Intel Xeon).", "r²SCAN response to a field in VASP, 4 runs (98 to 103 atoms): 655 to 1,531 s each on 16 vCPUs (AMD EPYC, Intel Xeon).", "r²SCAN response to a field in VASP (again, by damped steps, as the Born charges had missed their sum rule), 2 runs (98 to 103 atoms): 1,503 to 2,003 s each on 16 vCPUs (AMD EPYC, Intel Xeon).", "r²SCAN+rVV10 force constants in VASP, 4 runs (98 to 103 atoms): 421 to 739 s each on 16 vCPUs (AMD EPYC, Intel Xeon).", "r²SCAN+rVV10 elastic constants in VASP, 6 runs (98 to 103 atoms): 562 to 1,104 s each on 16 vCPUs (AMD EPYC, Intel Xeon).", "HSE06 levels in VASP, 4 runs (98 to 103 atoms): 85 to 225 s each on 16 vCPUs (AMD EPYC).", "r²SCAN optical spectrum in VASP, 4 runs (98 to 103 atoms): 430 to 717 s each on 16 vCPUs (AMD EPYC, Intel Xeon).", "melt and quench on the learned potential PET-MAD-S 1.6, 5 runs (98 to 103 atoms): 2,999 to 7,199 s each on 4 vCPUs (AMD EPYC, Intel Xeon)."]}